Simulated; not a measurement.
{"formula": "Ni2In3", "space_group": "P-3m1", "property": "Bader charges", "method": {"name": "r²SCAN, with Bader's analysis of the density", "program": "our DFT code", "known_error": "In our tests on over 100 crystals, our DFT code's and VASP's mean charges of an element differed by 0.01 e in the median, and by about 0.3 e at most, in perchlorates, where our DFT code's match a calculation with all the electrons."}, "notes": ["Sites are numbered by element in the order of the structure's list, and are given only where an element's atoms differ by 0.05 e or more.", "A Bader charge is not an oxidation state: in a salt it's usually smaller, and in an alloy it also counts how the atoms share the space.", "Our own script averages the atoms' charges, and gives any maximum of the density on a bond between two like atoms of a non-metal or metalloid to those atoms.", "Electrons between the atoms, as in an electride, count as an atom's unless the density has a maximum there."], "values": {"mean_charges_e": {"Ni": -0.45, "In": 0.3}, "charges_of_unlike_sites_e": {"In1": 0.34, "In2": 0.28}, "mean_basin_volumes_Å3": {"Ni": 14.6, "In": 19.6}}, "structure": {"cell": {"a": 4.384, "c": 5.286}, "sites": [["Ni", "2d", "1/3", "2/3", 0.1413], ["In", "1a", 0, 0, 0], ["In", "2d", "1/3", "2/3", 0.6466]], "relaxed_in": "r²SCAN", "starting_structure": "a measured one from the Crystallography Open Database"}, "ground_state": {"method": "r²SCAN", "program": "our DFT code", "energy_above_hull_meV_per_atom": 0, "magnetic_order": "none"}, "run_times": {"this_property": ["Our DFT code, r²SCAN single point with Bader charges (5 atoms, 1,152 k-points): 30 s on 4 vCPUs (Intel Xeon)."]}}